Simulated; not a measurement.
{"material": "amorphous SiO₂/largely crystalline HfO₂ with an oxide layer of 75% Ge and 25% Po", "family": "dipole layers between amorphous silica and largely crystalline hafnia", "design": {"dopant": "Po", "codopant": "Ge", "share": 75}, "added_cations_1e14_per_cm2": {"Ge": 5.44, "Po": 1.81}, "method": "Learned potentials made this structure. NEP89 quenched the two films, and PET-MAD relaxed them, and then, with every mass set to 25 u, melted the middle of the stack at 5000 K, held it at 3200 K for 4.5 ps, cooled it to 1400 K in 9 ps and then to 100 K, and relaxed it. r²SCAN at 500 eV (PAW, Γ point, dipole correction) then relaxed it for up to 12 steps, towards 0.12 eV/Å. Atoms tagged 0 stayed where the potentials put them, and those tagged 2 moved as one body. The undoped stacks' and crystalline oxides' values were calculated beforehand in the DFT code, with the same PAW files. A threshold shift is the vacuum step of a blank, which is the same stack with a layer of HfO₂, less this stack's.", "check_against_measurements": "This method missed its check: for six elements, differences between mean shifts were 0.32 V off, where 0.25 was allowed and predicting no change gives 0.44. That supports a large change's direction, and not its size. The other quantities are unchecked. No measured shift was compared for Ge. No measured shift was compared for Po.", "limits": "There is no silicon channel, gate metal or fixed charge, and the layer was put at the interface by hand. The potentials have no explicit long-range electrostatics. PET-MAD's energies favour large dipoles more than r²SCAN's do, so it probably exaggerates differences between layers. The slab's free faces can set its gap. The melt's height is fixed by an assumed volume for each oxide, which the added thickness mostly repeats.", "note": "This is one small glass. Its step scatters from glass to glass by 0.6 to 1.2 V, depending on the layer, so only the mean of many is a prediction. A state's shares are as the DFT code divides it among the atoms, and another division would give other shares.", "zero_of_the_shifts": "The blank only adds HfO₂ to HfO₂, which should shift nothing, yet its vacuum step lies 0.26 ± 0.05 V from that of the stack with no layer, for an unknown cause. So the zero of these shifts is unsure by about that much, and those from the blank were mostly more negative than the measured ones.", "threshold_shift_of_all_cells_V": {"mean": -0.609, "standard_error": 0.074, "cells": 126, "mean_from_the_stack_with_no_layer": -0.348}, "r2SCAN": {"vacuum_step_hafnia_less_silica_eV": -1.329, "slab_gap_eV": 2.926, "highest_filled_state_shares": {"Si": 0.0, "O": 0.95, "Hf": 0.04, "Ge": 0.0, "Po": 0.0}, "lowest_empty_state_shares": {"Si": 0.01, "O": 0.46, "Hf": 0.05, "Ge": 0.02, "Po": 0.46}, "threshold_shift_V": -0.976, "largest_force_left_eV_per_angstrom": 0.284, "dopants": {"Ge": {"effective_coordination_number": 4.14, "oxygen_bond_angstrom": 1.772, "share_of_its_oxygens_on_Si": 0.05, "share_of_its_oxygens_on_Hf": 0.82}, "Po": {"effective_coordination_number": 3.19, "oxygen_bond_angstrom": 2.044, "share_of_its_oxygens_on_Si": 0.5, "share_of_its_oxygens_on_Hf": 0.33}}, "Si_O_Si_bridges": 43, "oxygens_on_one_Si": 10, "O_O_bonds": 0}, "structure_from_the_learned_potentials": {"cell_angstrom": [10.5, 10.5, 29.0], "elements": "Si O Si Si Si O O Si O O Si O O O O O Si O Si O O O O Si O Si Si O O O O Si O O O Si Si Si O O O Si Si Si Si O Si O O O O O O Si O O Si O O O O O O O O O Si O O Si O O Hf Hf O O O O Hf O Hf O O O O O O O Hf O O O O Hf Hf O O O Hf Hf O O Hf Hf O O O Hf O O O O O O O Hf Hf O Hf O O O O O O O O Hf O Hf O Hf Hf O O Hf O Hf O Hf O Hf Hf O O Ge O O Ge O Po O O Po O O Ge O Ge O O Ge Ge O O O O O", "tags": "000101000001100001110101011000110100001110110110101011000011010011101011212221211122111211212222122122212211221122212211112211121211211221221111111111111111111111111111", "positions_angstrom": [[4.517, 4.554, 6.1], [3.075, 4.313, 6.794], [4.161, 9.939, 6.118], [7.414, 1.257, 11.634], [8.043, 7.101, 6.183], [3.582, 0.136, 12.722], [4.951, 3.144, 5.444], [3.866, 0.668, 8.598], [1.1, 3.578, 8.46], [8.564, 9.489, 8.549], [5.426, 1.963, 6.461], [10.211, 0.086, 10.62], [8.732, 0.96, 12.614], [9.339, 2.092, 8.189], [1.422, 2.11, 6.353], [8.844, 5.83, 5.587], [1.598, 0.598, 6.934], [5.943, 0.768, 12.122], [3.522, 1.281, 13.942], [7.648, 0.196, 10.434], [9.036, 8.365, 6.245], [5.701, 6.806, 12.261], [6.899, 2.22, 7.026], [6.118, 7.823, 13.483], [2.257, 0.732, 8.412], [4.894, 7.152, 10.87], [8.903, 9.726, 10.094], [7.51, 6.721, 7.681], [4.508, 1.939, 7.815], [8.569, 0.456, 6.292], [0.647, 6.583, 10.966], [2.043, 6.193, 11.734], [5.689, 4.797, 7.207], [9.263, 8.34, 15.561], [2.621, 10.382, 5.898], [6.006, 6.187, 7.98], [9.541, 4.578, 6.302], [8.461, 1.982, 6.807], [4.795, 8.822, 10.999], [5.668, 6.467, 9.586], [9.004, 8.227, 10.742], [9.264, 9.726, 7.082], [1.664, 3.217, 12.988], [9.601, 6.871, 11.453], [1.624, 3.633, 6.907], [0.812, 2.022, 12.202], [10.345, 0.724, 12.134], [5.227, 0.574, 5.646], [4.813, 8.721, 13.884], [0.638, 4.596, 6.043], [0.985, 3.391, 14.446], [5.017, 7.252, 7.259], [0.122, 0.5, 18.246], [4.688, 10.395, 11.502], [9.304, 4.631, 7.936], [4.519, 5.859, 5.109], [5.155, 7.275, 5.632], [0.322, 10.137, 7.126], [7.47, 2.871, 11.319], [4.224, 0.675, 10.159], [6.736, 7.377, 5.248], [8.612, 5.576, 11.242], [4.384, 8.617, 5.211], [4.37, 9.854, 7.757], [3.397, 6.46, 10.854], [9.792, 3.498, 10.408], [8.713, 3.958, 11.557], [8.979, 3.137, 5.785], [1.834, 4.64, 12.202], [10.008, 3.449, 8.821], [4.854, 1.444, 14.877], [5.63, 4.535, 18.293], [3.736, 2.765, 22.37], [2.122, 6.351, 19.822], [8.98, 1.354, 21.885], [3.739, 1.393, 23.845], [1.989, 3.883, 22.068], [3.937, 10.384, 19.639], [0.238, 2.768, 22.366], [7.124, 10.487, 19.913], [5.584, 1.12, 19.853], [2.583, 7.04, 17.925], [5.485, 1.354, 21.884], [3.734, 6.652, 23.816], [8.463, 1.888, 18.382], [2.333, 1.86, 17.98], [9.212, 9.014, 18.918], [1.992, 9.14, 22.056], [5.635, 6.265, 19.816], [6.912, 2.712, 20.206], [7.237, 4.213, 23.889], [1.73, 4.534, 18.92], [3.734, 4.21, 23.891], [0.24, 8.023, 22.337], [5.485, 5.361, 23.454], [8.985, 3.88, 22.074], [7.258, 8.892, 13.078], [3.743, 9.449, 23.875], [8.99, 0.098, 23.462], [9.117, 8.961, 13.74], [5.485, 3.881, 22.079], [0.239, 4.213, 23.883], [7.24, 8.019, 22.341], [3.694, 3.57, 18.535], [0.236, 6.653, 23.808], [5.482, 6.608, 21.862], [3.736, 2.436, 20.221], [8.856, 6.838, 19.551], [5.494, 9.137, 22.059], [1.989, 6.612, 21.858], [0.308, 10.372, 20.69], [3.267, 4.497, 16.688], [7.234, 1.395, 23.846], [0.241, 9.45, 23.875], [0.239, 1.394, 23.836], [9.107, 0.417, 19.844], [3.741, 8.02, 22.338], [7.234, 6.653, 23.817], [7.552, 3.867, 18.693], [5.305, 7.341, 17.999], [9.458, 4.683, 18.974], [4.33, 9.858, 16.796], [8.981, 6.609, 21.859], [7.244, 9.45, 23.88], [7.162, 7.739, 20.23], [3.792, 7.682, 20.193], [0.198, 3.127, 16.995], [1.988, 5.361, 23.447], [6.734, 7.043, 14.77], [7.234, 2.767, 22.372], [0.332, 2.434, 20.046], [3.766, 8.792, 18.424], [8.987, 5.361, 23.449], [1.835, 9.256, 18.904], [7.722, 6.137, 17.644], [5.492, 0.099, 23.463], [1.993, 1.356, 21.883], [9.588, 3.614, 15.038], [8.989, 9.138, 22.057], [1.992, 0.099, 23.461], [0.282, 7.182, 20.24], [1.86, 0.753, 19.801], [1.064, 1.182, 16.477], [0.99, 9.576, 16.427], [9.354, 5.458, 15.532], [2.613, 6.054, 16.46], [6.973, 0.401, 16.329], [9.102, 3.786, 13.113], [8.196, 1.598, 16.663], [7.827, 3.307, 16.342], [6.068, 6.078, 16.493], [2.249, 7.237, 12.976], [9.673, 7.247, 13.027], [2.861, 8.476, 14.44], [10.368, 7.213, 17.765], [7.372, 5.298, 20.095], [0.28, 3.574, 18.687], [9.57, 1.369, 15.566], [10.074, 6.897, 16.074], [5.187, 1.91, 17.862], [0.223, 10.04, 13.166], [0.269, 9.096, 18.006], [5.244, 0.799, 16.459], [3.827, 6.949, 15.505], [2.345, 0.83, 14.949], [1.27, 6.666, 15.481], [3.185, 2.673, 13.195], [3.854, 5.163, 19.894]]}, "structure_after_r2SCAN": {"cell_angstrom": [10.5, 10.5, 29.0], "elements": "Si O Si Si Si O O Si O O Si O O O O O Si O Si O O O O Si O Si Si O O O O Si O O O Si Si Si O O O Si Si Si Si O Si O O O O O O Si O O Si O O O O O O O O O Si O O Si O O Hf Hf O O O O Hf O Hf O O O O O O O Hf O O O O Hf Hf O O O Hf Hf O O Hf Hf O O O Hf O O O O O O O Hf Hf O Hf O O O O O O O O Hf O Hf O Hf Hf O O Hf O Hf O Hf O Hf Hf O O Ge O O Ge O Po O O Po O O Ge O Ge O O Ge Ge O O O O O", "tags": "000101000001100001110101011000110100001110110110101011000011010011101011212221211122111211212222122122212211221122212211112211121211211221221111111111111111111111111111", "positions_angstrom": [[4.517, 4.554, 6.1], [3.075, 4.313, 6.794], [4.161, 9.939, 6.118], [7.35, 1.034, 11.622], [8.043, 7.101, 6.183], [3.496, -0.165, 12.604], [4.951, 3.144, 5.444], [3.866, 0.668, 8.598], [1.1, 3.578, 8.46], [8.564, 9.489, 8.549], [5.426, 1.963, 6.461], [10.13, -0.162, 10.613], [8.679, 0.793, 12.608], [9.339, 2.092, 8.189], [1.422, 2.11, 6.353], [8.844, 5.83, 5.587], [1.598, 0.598, 6.934], [5.88, 0.574, 12.151], [3.375, 0.881, 13.867], [7.546, -0.135, 10.528], [9.036, 8.365, 6.245], [5.64, 6.614, 12.237], [6.899, 2.22, 7.026], [6.041, 7.535, 13.538], [2.257, 0.732, 8.412], [4.823, 6.974, 10.86], [8.835, 9.479, 10.108], [7.51, 6.721, 7.681], [4.508, 1.939, 7.815], [8.569, 0.456, 6.292], [0.546, 6.283, 10.983], [1.974, 5.922, 11.709], [5.689, 4.797, 7.207], [9.129, 7.731, 15.569], [2.621, 10.382, 5.898], [6.006, 6.187, 7.98], [9.541, 4.578, 6.302], [8.461, 1.982, 6.807], [4.754, 8.64, 10.946], [5.636, 6.355, 9.574], [8.936, 7.948, 10.632], [9.264, 9.726, 7.082], [1.574, 2.921, 12.935], [9.517, 6.667, 11.472], [1.624, 3.633, 6.907], [0.757, 1.75, 12.095], [10.275, 0.461, 12.113], [5.227, 0.574, 5.646], [4.712, 8.395, 13.933], [0.638, 4.596, 6.043], [0.782, 3.008, 14.342], [5.017, 7.252, 7.259], [-0.093, -0.361, 18.04], [4.655, 10.204, 11.448], [9.304, 4.631, 7.936], [4.519, 5.859, 5.109], [5.155, 7.275, 5.632], [0.322, 10.137, 7.126], [7.413, 2.623, 11.182], [4.257, 0.579, 10.144], [6.736, 7.377, 5.248], [8.476, 5.393, 11.297], [4.384, 8.617, 5.211], [4.37, 9.854, 7.757], [3.335, 6.248, 10.834], [9.766, 3.433, 10.398], [8.598, 3.765, 11.49], [8.979, 3.137, 5.785], [1.819, 4.351, 12.181], [10.008, 3.449, 8.821], [4.682, 0.942, 14.84], [5.433, 3.744, 18.068], [3.525, 1.897, 22.173], [1.896, 5.536, 19.606], [8.769, 0.486, 21.688], [3.528, 0.525, 23.648], [1.778, 3.015, 21.871], [3.719, 9.562, 19.461], [0.027, 1.9, 22.169], [6.898, 9.635, 19.705], [5.366, 0.277, 19.673], [2.38, 6.248, 17.715], [5.274, 0.486, 21.687], [3.523, 5.785, 23.619], [8.241, 1.049, 18.166], [2.108, 1.073, 17.82], [9.012, 8.168, 18.733], [1.78, 8.272, 21.859], [5.437, 5.438, 19.613], [6.712, 1.854, 20.019], [7.026, 3.345, 23.692], [1.49, 3.722, 18.685], [3.522, 3.343, 23.694], [0.029, 7.155, 22.14], [5.274, 4.493, 23.257], [8.774, 3.012, 21.877], [7.207, 8.622, 13.256], [3.532, 8.581, 23.678], [8.779, -0.77, 23.265], [9.045, 8.796, 13.939], [5.274, 3.013, 21.882], [0.028, 3.345, 23.686], [7.029, 7.152, 22.144], [3.488, 2.786, 18.338], [0.025, 5.785, 23.611], [5.271, 5.74, 21.665], [3.543, 1.628, 20.018], [8.637, 6.01, 19.342], [5.283, 8.27, 21.862], [1.778, 5.745, 21.661], [0.084, 9.547, 20.506], [3.125, 3.793, 16.488], [7.023, 0.527, 23.649], [0.03, 8.582, 23.678], [0.028, 0.526, 23.639], [8.875, -0.438, 19.652], [3.53, 7.152, 22.141], [7.023, 5.785, 23.62], [7.296, 3.025, 18.529], [5.086, 6.578, 17.794], [9.215, 3.844, 18.723], [4.054, 9.129, 16.6], [8.77, 5.741, 21.662], [7.032, 8.582, 23.683], [6.941, 6.889, 20.027], [3.582, 6.855, 19.988], [-0.073, 2.261, 16.777], [1.777, 4.493, 23.25], [6.534, 6.624, 14.795], [7.023, 1.899, 22.175], [0.107, 1.595, 19.825], [3.544, 7.984, 18.25], [8.776, 4.493, 23.252], [1.621, 8.425, 18.756], [7.484, 5.434, 17.532], [5.281, -0.769, 23.266], [1.782, 0.488, 21.686], [9.37, 3.044, 14.89], [8.778, 8.27, 21.86], [1.781, -0.769, 23.264], [0.065, 6.329, 20.042], [1.64, -0.085, 19.639], [0.884, 0.383, 16.338], [0.969, 8.771, 16.26], [8.987, 4.822, 15.451], [2.419, 5.324, 16.205], [6.74, -0.401, 16.136], [8.933, 3.482, 13.03], [8.013, 0.76, 16.45], [7.664, 2.449, 16.055], [5.914, 5.406, 16.303], [2.153, 6.949, 12.949], [9.587, 7.133, 13.01], [2.793, 8.05, 14.48], [10.232, 6.408, 17.567], [7.146, 4.432, 19.928], [0.048, 2.745, 18.479], [9.355, 0.28, 15.403], [9.901, 6.211, 15.858], [5.002, 1.121, 17.716], [0.142, 9.787, 13.145], [0.081, 8.261, 17.818], [5.04, 0.049, 16.294], [3.614, 6.341, 15.344], [2.196, 0.301, 14.814], [1.033, 5.837, 15.245], [3.063, 2.34, 13.253], [3.629, 4.35, 19.679]]}, "run_times": ["melt and quench of 2 cells with the learned potential PET-MAD, 64 runs (168 atoms): 3,401 to 5,595 s each on 4 vCPUs (AMD EPYC, Intel Xeon).", "r²SCAN relaxation, 128 runs (168 atoms): 415 to 2,333 s each on 16 vCPUs (AMD EPYC, Intel Xeon).", "HSE06 single point, 4 runs (168 atoms): 967 to 1,011 s each on 16 vCPUs (AMD EPYC)."]}